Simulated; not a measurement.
{"formula": "Pb2CdNpO6", "space_group": "P2_1/c", "property": "Bader charges", "method": {"name": "r²SCAN+U (U = 1 eV on Np), with Bader's analysis of the density", "program": "our DFT code", "known_error": "In our tests on over 100 crystals, our DFT code's and VASP's mean charges of an element differed by 0.01 e in the median, and by about 0.3 e at most, in perchlorates, where our DFT code's match a calculation with all the electrons."}, "notes": ["Sites are numbered by element in the order of the structure's list, and are given only where an element's atoms differ by 0.05 e or more.", "A Bader charge is not an oxidation state: in a salt it's usually smaller, and in an alloy it also counts how the atoms share the space.", "Our own script averages the atoms' charges, and gives any maximum of the density on a bond between two like atoms of a non-metal or metalloid to those atoms.", "The values leave out spin–orbit coupling.", "The remaining notes are on the crystal's structure and ground state.", "The ground state's moments on neptunium are the spins alone, without the orbital moments that spin–orbit coupling brings. The real moments on neptunium, and their order, may be quite different, or they may vanish.", "With spin–orbit coupling a gap in r²SCAN+U is usually too narrow, so it needn't be nearer the real one than the gap without.", "r²SCAN+U can choose the wrong magnetic order, or give one to a crystal that really has none."], "caution": "The crystal's structure or ground state is in some doubt; see the notes after the results.", "structure": {"cell": {"a": 5.857, "b": 6.081, "c": 10.38, "beta": 124.26}, "sites": [["Pb", "4e", 0.247, 0.0474, 0.7336], ["Cd", "2a", 0, 0, 0], ["Np", "2d", 0.5, 0, 0.5], ["O", "4e", 0.1706, 0.1743, 0.4772], ["O", "4e", 0.2813, 0.7278, 0.4546], ["O", "4e", 0.3449, 0.0424, 0.2574]], "relaxed_in": "r²SCAN+U (U = 1 eV on Np)", "starting_structure": "a calculated one from the Alexandria database"}, "values": {"mean_charges_e": {"Pb": 1.41, "Cd": 1.35, "Np": 2.77, "O": -1.16}, "charges_of_unlike_sites_e": {"O1": -1.17, "O2": -1.11, "O3": -1.19}, "mean_basin_volumes_Å3": {"Pb": 21.3, "Cd": 14.4, "Np": 13.8, "O": 13.7}}, "ground_state": {"method": "r²SCAN+U", "program": "our DFT code", "energy_above_hull_meV_per_atom": 7, "magnetic_order": "antiferromagnetic", "kind_of_order_is_decided_in_this_method": false}, "notes_on_the_results": {"notes": ["The remaining notes are on the crystal's structure and ground state.", "The magnetic order is undecided, since the lowest states are too close to rank with confidence.", "The gap depends on the order: in r²SCAN+U and on the same k-points, another state, with a net moment of 1.0 μB per formula unit, has a gap that is 0.13 eV narrower."]}, "run_times": {"this_property": ["Our DFT code, r²SCAN+U single point with Bader charges (20 atoms, 126 k-points, spin-polarised): 62 s on 16 vCPUs (AMD EPYC)."]}}